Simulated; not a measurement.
{"material": "amorphous Mg₀.₈P₀.₂O₁.₃ on InAs", "family": "amorphous insulators on silicon, germanium and other cubic channels", "design": {"channel": "InAs", "host": "Mg", "guest": "P", "share": 0.2, "nitrogen": 0}, "what": "one cell of amorphous Mg₀.₈P₀.₂O₁.₃", "formula": "Mg40O65P10", "method": "Quenched from the melt with the learned potential PET-MAD, which also gave the vibrations, and relaxed with its cell in r²SCAN (our DFT code). The gap with vibrations is from one snapshot, so its difference from the gap at rest is noisy. A gap is at Γ. It passes over one filled level for every 20 anions, and up to as many empty ones that are spread over fewer than ten atoms. The optical permittivity is from r²SCAN in VASP.", "check_against_measurements": {"summary": "This method failed its check, against internal photoemission from one group on 12 channels and photoemission from seven groups on silicon. Between channels, a change in the insulator's conduction edge over the channel's valence edge was 0.68 eV off (root mean square), where 0.5 was allowed and predicting no change gives 0.70. A change of insulator was 0.69 eV off for electrons, against 0.64, and 0.87 for holes, against 0.92. Without silica, both were about twice as far off as predicting no change. Against internal photoemission, the conduction edges of insulators other than silica lay 0.5 eV too low on silicon, on average, and 0.5 eV too high on germanium. Barriers for holes were 0.7 eV too high on average, and Al₂O₃'s and HfO₂'s on silicon 0.9 to 2.3 eV too high. Nine of the alloy channels weren't compared, SiGe among them. The channel's gap, which the barrier for electrons subtracts, is unchecked, as are the density, the permittivity and the bonds.", "properties": {}}, "caveats": ["By our own rule, a cell is partly crystallised if its cations' strongest Bragg peak is over half a perfect crystal's. Glassy ones have 0.15 to 0.4 of it, and some lie between.", "The hybrid's gaps of these glasses can miss those of real films by about 2 eV either way. Silica's is 9.9 eV against a measured 8.9 (Afanas'ev and Stesmans, 2000)."], "quench_ps": 14.4, "partly_crystallised": false, "density_g_cm3": 2.81, "optical_permittivity_zz": 2.595, "gap_ev": {"r2scan": 4.104, "hse06": 5.15, "dielectric_dependent_pbe0": 7.212, "dielectric_dependent_pbe0_with_vibrations": 7.034}, "cations": {"Mg": {"anions_around": 4.725, "median_bond_angstrom": 2.022}, "P": {"anions_around": 4.0, "median_bond_angstrom": 1.542}}, "largest_force_left_ev_angstrom": 0.051, "structure_from_learned_potential": {"lattice_angstrom": [[11.127, 0.0, 0.0], [0.0, 11.127, 0.0], [0.0, 0.0, 11.127]], "sites_fractional": [["O", 0.9285, 0.0179, 0.9509], ["Mg", 0.6472, 0.3963, 0.1222], ["O", 0.3844, 0.9826, 0.9279], ["O", 0.8727, 0.9531, 0.6179], ["Mg", 0.6022, 0.1926, 0.8775], ["O", 0.9738, 0.6413, 0.2354], ["Mg", 0.8619, 0.3241, 0.9829], ["P", 0.7844, 0.7484, 0.7746], ["Mg", 0.9111, 0.4898, 0.8088], ["P", 0.5696, 0.2502, 0.4794], ["O", 0.2694, 0.145, 0.1196], ["Mg", 0.7615, 0.6087, 0.006], ["O", 0.9807, 0.5268, 0.6178], ["Mg", 0.9806, 0.8557, 0.9229], ["O", 0.0501, 0.0328, 0.491], ["P", 0.266, 0.5465, 0.0544], ["Mg", 0.5633, 0.8277, 0.5468], ["Mg", 0.2999, 0.2654, 0.7487], ["O", 0.0959, 0.0214, 0.2073], ["Mg", 0.1481, 0.2861, 0.1094], ["O", 0.1469, 0.2968, 0.4671], ["O", 0.5599, 0.1357, 0.5566], ["P", 0.2312, 0.0384, 0.2019], ["O", 0.2924, 0.1169, 0.6381], ["O", 0.9106, 0.8609, 0.2432], ["Mg", 0.8239, 0.8151, 0.5074], ["O", 0.1981, 0.8172, 0.3621], ["O", 0.4453, 0.2706, 0.8631], ["Mg", 0.1044, 0.6674, 0.3817], ["O", 0.0333, 0.0818, 0.7103], ["O", 0.9219, 0.7652, 0.7691], ["Mg", 0.4327, 0.1663, 0.2652], ["O", 0.881, 0.1658, 0.5615], ["O", 0.1299, 0.4927, 0.3742], ["O", 0.4487, 0.2663, 0.4114], ["O", 0.3377, 0.7522, 0.8145], ["O", 0.4922, 0.7935, 0.0272], ["Mg", 0.3468, 0.148, 0.9541], ["Mg", 0.2578, 0.7986, 0.5278], ["O", 0.1559, 0.4652, 0.083], ["P", 0.5027, 0.6101, 0.3814], ["Mg", 0.6909, 0.0399, 0.3363], ["Mg", 0.3158, 0.8286, 0.0031], ["O", 0.3213, 0.5048, 0.9324], ["Mg", 0.5092, 0.6485, 0.1214], ["Mg", 0.5221, 0.8853, 0.8607], ["Mg", 0.8145, 0.2645, 0.6916], ["O", 0.5835, 0.3622, 0.5575], ["O", 0.1377, 0.6621, 0.7867], ["O", 0.2531, 0.3294, 0.2694], ["O", 0.5632, 0.6525, 0.4984], ["Mg", 0.4303, 0.4456, 0.5839], ["O", 0.7826, 0.4482, 0.6528], ["O", 0.6757, 0.2271, 0.3943], ["Mg", 0.4337, 0.0228, 0.6076], ["Mg", 0.0205, 0.1748, 0.8751], ["O", 0.1573, 0.8652, 0.8967], ["O", 0.2322, 0.678, 0.052], ["O", 0.806, 0.418, 0.2084], ["O", 0.5533, 0.929, 0.6938], ["Mg", 0.4927, 0.4485, 0.8986], ["Mg", 0.5037, 0.9571, 0.0825], ["O", 0.6904, 0.9216, 0.4644], ["Mg", 0.9746, 0.4806, 0.1431], ["Mg", 0.7674, 0.5546, 0.3069], ["O", 0.5454, 0.0369, 0.2319], ["O", 0.4042, 0.8869, 0.4968], ["O", 0.4905, 0.5298, 0.7327], ["O", 0.8898, 0.3852, 0.4601], ["P", 0.8653, 0.486, 0.5454], ["O", 0.8037, 0.1244, 0.2228], ["P", 0.1406, 0.3594, 0.3441], ["O", 0.3681, 0.5287, 0.148], ["Mg", 0.2035, 0.1313, 0.4884], ["Mg", 0.9406, 0.0813, 0.1186], ["O", 0.2782, 0.4179, 0.6669], ["P", 0.959, 0.0584, 0.5959], ["P", 0.8928, 0.7419, 0.1783], ["O", 0.7221, 0.1345, 0.763], ["O", 0.1844, 0.8599, 0.6813], ["Mg", 0.312, 0.5679, 0.7652], ["O", 0.4625, 0.716, 0.3018], ["Mg", 0.7666, 0.0178, 0.8892], ["Mg", 0.1985, 0.0314, 0.7638], ["O", 0.7281, 0.843, 0.8562], ["Mg", 0.6934, 0.0267, 0.6239], ["O", 0.7593, 0.6205, 0.8234], ["Mg", 0.1536, 0.4718, 0.5585], ["O", 0.7268, 0.7437, 0.6481], ["O", 0.998, 0.2333, 0.0448], ["O", 0.2816, 0.0707, 0.3292], ["O", 0.5872, 0.5359, 0.2977], ["Mg", 0.6516, 0.1552, 0.1227], ["O", 0.9127, 0.7504, 0.042], ["O", 0.6975, 0.2783, 0.9994], ["Mg", 0.0438, 0.9022, 0.3631], ["O", 0.6194, 0.0431, 0.9814], ["O", 0.8055, 0.5905, 0.4779], ["O", 0.1989, 0.1776, 0.8668], ["O", 0.8956, 0.497, 0.9855], ["Mg", 0.8416, 0.2793, 0.3167], ["O", 0.516, 0.2898, 0.1733], ["O", 0.0345, 0.3202, 0.264], ["Mg", 0.417, 0.4055, 0.2697], ["O", 0.7624, 0.6897, 0.187], ["O", 0.1925, 0.6425, 0.5525], ["Mg", 0.6436, 0.5703, 0.6584], ["O", 0.6006, 0.5325, 0.022], ["O", 0.9241, 0.3145, 0.8142], ["O", 0.4034, 0.5209, 0.4176], ["Mg", 0.3638, 0.8664, 0.3262], ["O", 0.9859, 0.7703, 0.4754], ["P", 0.2049, 0.7814, 0.7956], ["Mg", 0.0412, 0.7038, 0.6294], ["O", 0.3063, 0.9285, 0.1617]]}, "structure_after_r2scan": {"lattice_angstrom": [[11.018, -0.137, 0.053], [-0.137, 11.158, 0.052], [0.053, 0.052, 11.163]], "sites_fractional": [["O", 0.9303, 0.0104, 0.9522], ["Mg", 0.6507, 0.4005, 0.1203], ["O", 0.3895, 0.9814, 0.9299], ["O", 0.8753, 0.9483, 0.619], ["Mg", 0.6081, 0.1904, 0.8801], ["O", 0.9797, 0.6493, 0.2313], ["Mg", 0.8684, 0.3217, 0.9843], ["P", 0.7841, 0.7428, 0.771], ["Mg", 0.9141, 0.4857, 0.81], ["P", 0.5694, 0.2575, 0.4814], ["O", 0.2689, 0.1475, 0.1177], ["Mg", 0.7664, 0.6093, 0.0], ["O", 0.9776, 0.5261, 0.6206], ["Mg", 0.9801, 0.8503, 0.9225], ["O", 0.0522, 0.0339, 0.4892], ["P", 0.2657, 0.5451, 0.053], ["Mg", 0.5615, 0.8293, 0.549], ["Mg", 0.3022, 0.2661, 0.7475], ["O", 0.0935, 0.0249, 0.2107], ["Mg", 0.1453, 0.2845, 0.116], ["O", 0.1478, 0.3006, 0.469], ["O", 0.5654, 0.1521, 0.5718], ["P", 0.2301, 0.0411, 0.2013], ["O", 0.2952, 0.1201, 0.6343], ["O", 0.9124, 0.8662, 0.2366], ["Mg", 0.8214, 0.8209, 0.5073], ["O", 0.1998, 0.8224, 0.361], ["O", 0.4499, 0.2699, 0.862], ["Mg", 0.1058, 0.6697, 0.3787], ["O", 0.0323, 0.086, 0.7064], ["O", 0.9231, 0.7659, 0.7665], ["Mg", 0.435, 0.1675, 0.2678], ["O", 0.8757, 0.1584, 0.5589], ["O", 0.1266, 0.4944, 0.3712], ["O", 0.4447, 0.2605, 0.4174], ["O", 0.3434, 0.756, 0.8096], ["O", 0.4879, 0.792, 0.028], ["Mg", 0.3469, 0.1445, 0.9517], ["Mg", 0.2587, 0.8033, 0.524], ["O", 0.1542, 0.462, 0.0824], ["P", 0.4935, 0.6154, 0.3786], ["Mg", 0.6866, 0.0415, 0.3367], ["Mg", 0.3104, 0.8304, 0.0091], ["O", 0.3243, 0.5036, 0.9329], ["Mg", 0.5106, 0.6492, 0.1212], ["Mg", 0.5066, 0.8692, 0.8532], ["Mg", 0.8285, 0.2536, 0.6994], ["O", 0.5818, 0.3795, 0.5427], ["O", 0.1421, 0.6603, 0.7833], ["O", 0.2517, 0.3316, 0.27], ["O", 0.5565, 0.6573, 0.494], ["Mg", 0.4256, 0.4528, 0.5812], ["O", 0.7844, 0.4268, 0.6607], ["O", 0.673, 0.2304, 0.3941], ["Mg", 0.4376, 0.0281, 0.6069], ["Mg", 0.0234, 0.169, 0.88], ["O", 0.159, 0.8608, 0.8951], ["O", 0.2292, 0.6746, 0.047], ["O", 0.8057, 0.4227, 0.2153], ["O", 0.5526, 0.93, 0.6937], ["Mg", 0.499, 0.4489, 0.8956], ["Mg", 0.5083, 0.9566, 0.0784], ["O", 0.6899, 0.9273, 0.467], ["Mg", 0.9745, 0.4874, 0.145], ["Mg", 0.7575, 0.5516, 0.3164], ["O", 0.5383, 0.0329, 0.2352], ["O", 0.4068, 0.8947, 0.495], ["O", 0.4937, 0.5314, 0.7287], ["O", 0.8972, 0.3797, 0.4644], ["P", 0.8637, 0.473, 0.5524], ["O", 0.8022, 0.1263, 0.2248], ["P", 0.1386, 0.3614, 0.3452], ["O", 0.3663, 0.5305, 0.1476], ["Mg", 0.209, 0.1372, 0.4847], ["Mg", 0.9371, 0.0736, 0.1211], ["O", 0.275, 0.4207, 0.6684], ["P", 0.9595, 0.0564, 0.5932], ["P", 0.8905, 0.7438, 0.1808], ["O", 0.7298, 0.1272, 0.7697], ["O", 0.1874, 0.8611, 0.6801], ["Mg", 0.3147, 0.5673, 0.7681], ["O", 0.4564, 0.7211, 0.2998], ["Mg", 0.7659, 0.0063, 0.8923], ["Mg", 0.1954, 0.0327, 0.7553], ["O", 0.7248, 0.8316, 0.8552], ["Mg", 0.6969, 0.0309, 0.6255], ["O", 0.7648, 0.6126, 0.8172], ["Mg", 0.1522, 0.475, 0.5577], ["O", 0.7258, 0.7411, 0.6457], ["O", 0.9981, 0.2261, 0.0476], ["O", 0.2823, 0.0727, 0.3271], ["O", 0.5771, 0.5404, 0.2954], ["Mg", 0.6543, 0.161, 0.1245], ["O", 0.9001, 0.7481, 0.0425], ["O", 0.6989, 0.2858, 0.9987], ["Mg", 0.0448, 0.9032, 0.3603], ["O", 0.6293, 0.0482, 0.9911], ["O", 0.7889, 0.5709, 0.4913], ["O", 0.2011, 0.1707, 0.863], ["O", 0.8979, 0.4957, 0.9866], ["Mg", 0.844, 0.2802, 0.3174], ["O", 0.5191, 0.2926, 0.1783], ["O", 0.0318, 0.3173, 0.2676], ["Mg", 0.4179, 0.4084, 0.2691], ["O", 0.7608, 0.6906, 0.2037], ["O", 0.1893, 0.6466, 0.5474], ["Mg", 0.6478, 0.5587, 0.6392], ["O", 0.603, 0.5365, 0.0218], ["O", 0.9357, 0.3121, 0.8188], ["O", 0.3927, 0.524, 0.416], ["Mg", 0.3698, 0.878, 0.3236], ["O", 0.9797, 0.7672, 0.4707], ["P", 0.2083, 0.7812, 0.7931], ["Mg", 0.0386, 0.7046, 0.6262], ["O", 0.3002, 0.931, 0.16]]}, "run_times": ["r²SCAN and HSE06 on the channel's crystal in our DFT code (8 atoms): 52 s on 16 vCPUs (AMD EPYC).", "melt, quench and vibrations of the glass with PET-MAD, 6 runs (115 atoms): 2,788 to 2,899 s each on 4 vCPUs (AMD EPYC).", "r²SCAN relaxation of the glass in our DFT code, 6 runs (115 atoms): 151 to 711 s each on 16 vCPUs (AMD EPYC, Intel Xeon).", "levels of the glass in our DFT code, once with HSE06 and twice with dielectric-dependent PBE0, 6 runs (115 atoms): 219 to 520 s each on 16 vCPUs (AMD EPYC, Intel Xeon).", "melt and quench of the insulator on the channel with PET-MAD, 10 runs (284 atoms): 658 to 1,553 s each on 16 vCPUs (AMD EPYC, Intel Xeon).", "r²SCAN relaxation of the stack in our DFT code, 10 runs (284 atoms): 300 to 1,364 s each on 16 vCPUs (AMD EPYC, Intel Xeon)."]}